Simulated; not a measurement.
{"formula": "Mg4Ga2N", "space_group": "I4_1/amd", "property": "phonon-limited electrical resistivity", "method": {"name": "An attempt at harmonic phonons and their coupling to the electrons by linear response in r²SCAN, without spin–orbit coupling", "program": "dft", "known_error": "In our tests, several metals that have been made had an imaginary phonon in PBEsol, and of the 48 that didn't, three had one in r²SCAN."}, "values": {"resistivity_300K_microohm_cm": null}, "structure": {"origin_choice": 2, "cell": {"a": 4.225, "c": 25.279}, "sites": [["Mg", "8e", 0, 0.25, 0.1222], ["Mg", "8e", 0, 0.25, 0.7916], ["Ga", "8e", 0, 0.25, 0.2839], ["N", "4a", 0, 0.75, 0.125]], "relaxed_in": "r²SCAN", "starting_structure": "a calculated one, made by putting other elements into a structure from the Materials Project or the Crystallography Open Database and relaxing it with the learned potential PET-OMat"}, "ground_state": {"method": "r²SCAN", "program": "dft", "energy_above_hull_meV_per_atom": 0, "magnetic_order": "none"}, "notes_on_the_results": {"notes": ["No value is given. In r²SCAN it has an imaginary harmonic phonon, of 5.2i meV at q = (0.4, 0.4, 0) in the reciprocal axes of the cell that is given. The crystal may distort, or be held by its atoms' own motion, or the functional may be wrong. In that phonon, Mg has 99% of the atoms' mean square displacement. That displacement is 99% in the plane of a and b. Of the mean square motion between Mg and its nearest neighbours (N), nearly all is across the bonds. There were 2 runs, in which the phonons' mesh, the k-points and the Fermi surface's mesh stood for supercells of the following widths. At 13, 38 and 101 Å, some phonons came out imaginary between the calculated wavevectors. At 20, 39 and 117 Å, a calculated phonon was imaginary, at 5.2i meV."]}, "run_times": {"this_property": ["r²SCAN single point, 2 runs (14 atoms): 5 s (49 k-points) and 16 s (400 k-points) on 4 vCPUs (AMD EPYC).", "r²SCAN relaxation (14 atoms, 243 k-points, 3 steps): 7 s on 16 vCPUs (AMD EPYC).", "r²SCAN DFPT electron–phonon coupling with its ground state, Boltzmann resistivity and Eliashberg equations, completed despite an imaginary phonon (14 atoms, 243 k-points, 9-point q-mesh, 4,608-point fine k- and q-mesh): 49 min on 60 vCPUs (Intel Xeon).", "r²SCAN DFPT electron–phonon coupling with its ground state, Boltzmann resistivity and Eliashberg equations, stopped early after an imaginary phonon (14 atoms, 200 k-points, 25-point q-mesh): 6.7 min on 60 vCPUs (Intel Xeon).", "Together these used 56 vCPU-hours."]}}